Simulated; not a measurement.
{"material": "amorphous SiO₂/largely crystalline HfO₂ with an oxide layer of 75% Nb and 25% Sc", "family": "dipole layers between amorphous silica and largely crystalline hafnia", "design": {"dopant": "Sc", "codopant": "Nb", "share": 75}, "added_cations_1e14_per_cm2": {"Nb": 5.44, "Sc": 1.81}, "method": "Learned potentials made this structure. NEP89 quenched the two films, and PET-MAD relaxed them, and then, with every mass set to 25 u, melted the middle of the stack at 5000 K, held it at 3200 K for 4.5 ps, cooled it to 1400 K in 9 ps and then to 100 K, and relaxed it. r²SCAN at 500 eV (PAW, Γ point, dipole correction) then relaxed it for up to 12 steps, towards 0.12 eV/Å. Atoms tagged 0 stayed where the potentials put them, and those tagged 2 moved as one body. The undoped stacks' and crystalline oxides' values were calculated beforehand in the DFT code, with the same PAW files. A threshold shift is the vacuum step of a blank, which is the same stack with a layer of HfO₂, less this stack's.", "check_against_measurements": "This method missed its check: for six elements, differences between mean shifts were 0.32 V off, where 0.25 was allowed and predicting no change gives 0.44. That supports a large change's direction, and not its size. The other quantities are unchecked. No measured shift was compared for Nb. Measured with Sc alone, in other stacks: −0.05 V for a whole film of its oxide, with fixed charge taken out (Adachi et al., ECS Transactions 11(4), 157, 2007).", "limits": "There is no silicon channel, gate metal or fixed charge, and the layer was put at the interface by hand. The potentials have no explicit long-range electrostatics. PET-MAD's energies favour large dipoles more than r²SCAN's do, so it probably exaggerates differences between layers. The slab's free faces can set its gap. The melt's height is fixed by an assumed volume for each oxide, which the added thickness mostly repeats.", "note": "This is one small glass. Its step scatters from glass to glass by 0.6 to 1.2 V, depending on the layer, so only the mean of many is a prediction. A state's shares are as the DFT code divides it among the atoms, and another division would give other shares.", "zero_of_the_shifts": "The blank only adds HfO₂ to HfO₂, which should shift nothing, yet its vacuum step lies 0.26 ± 0.05 V from that of the stack with no layer, for an unknown cause. So the zero of these shifts is unsure by about that much, and those from the blank were mostly more negative than the measured ones. This layer's mean shift is negative from the blank and positive from the stack with no layer, so the calculation doesn't show which way it moves a threshold.", "threshold_shift_of_all_cells_V": {"mean": -0.205, "standard_error": 0.066, "cells": 126, "mean_from_the_stack_with_no_layer": 0.056}, "r2SCAN": {"vacuum_step_hafnia_less_silica_eV": -1.861, "slab_gap_eV": 2.95, "highest_filled_state_shares": {"Si": 0.01, "O": 0.95, "Hf": 0.02, "Sc": 0.0, "Nb": 0.02}, "lowest_empty_state_shares": {"Si": 0.01, "O": 0.32, "Hf": 0.01, "Sc": 0.0, "Nb": 0.65}, "threshold_shift_V": -0.541, "largest_force_left_eV_per_angstrom": 0.12, "dopants": {"Nb": {"effective_coordination_number": 4.73, "oxygen_bond_angstrom": 1.926, "share_of_its_oxygens_on_Si": 0.2, "share_of_its_oxygens_on_Hf": 0.52}, "Sc": {"effective_coordination_number": 4.31, "oxygen_bond_angstrom": 2.023, "share_of_its_oxygens_on_Si": 0.44, "share_of_its_oxygens_on_Hf": 0.22}}, "Si_O_Si_bridges": 43, "oxygens_on_one_Si": 10, "O_O_bonds": 0}, "structure_from_the_learned_potentials": {"cell_angstrom": [10.5, 10.5, 30.0], "elements": "Si O O O O O Si Si Si O O Si O O O O Si O Si O O Si Si O O O Si O O Si O O Si Si O Si O Si O O Si Si Si O O O O O Si O O O O O O O O O Si O O O Si O Si O Si O O O Si O Hf Hf Hf O O O O O O O O O O O O Hf Hf Hf O O Hf Hf Hf O Hf Hf O Hf Hf O O O O O Hf O O O Hf Hf O Hf O O O Hf O Hf O O O O O O O O Hf O O O O O O Hf Hf Hf O Hf O O O O O O Sc O O Nb O O Nb Sc O O O O Nb Nb O Nb O O O O Nb O O O", "tags": "11100010111010010101100000010100011110001100100101010010101101101001010122221122211221111112112221212121112211112111221221111222221221212221112211111111111111111111111111", "positions_angstrom": [[9.785, 5.458, 11.468], [9.085, 5.098, 10.071], [4.007, 0.85, 10.221], [1.648, 9.165, 5.877], [3.771, 7.743, 5.499], [7.476, 1.032, 6.14], [4.915, 2.589, 13.961], [8.667, 5.42, 8.554], [7.312, 0.998, 14.602], [4.329, 1.715, 12.727], [4.877, 7.187, 12.42], [5.131, 8.196, 6.286], [0.784, 4.892, 11.72], [7.151, 5.95, 8.434], [3.136, 3.356, 7.443], [3.766, 2.992, 15.059], [9.757, 3.975, 6.531], [6.445, 7.204, 14.404], [4.71, 3.02, 7.415], [2.534, 2.895, 11.325], [1.896, 4.5, 9.448], [0.182, 9.459, 6.493], [2.316, 7.725, 6.196], [6.136, 0.165, 8.163], [9.752, 8.157, 6.156], [8.655, 4.036, 7.72], [6.038, 0.501, 6.603], [2.042, 0.498, 12.023], [9.465, 2.635, 5.726], [2.16, 4.42, 11.031], [4.958, 1.707, 6.477], [1.26, 6.576, 5.776], [10.224, 6.617, 6.341], [3.256, 1.468, 11.546], [4.252, 8.504, 14.799], [5.389, 8.127, 13.63], [10.36, 1.835, 12.886], [5.891, 5.716, 7.445], [1.317, 1.88, 8.744], [0.708, 3.971, 7.248], [5.466, 1.1, 9.462], [3.443, 7.016, 11.698], [0.189, 0.71, 8.903], [9.818, 6.382, 7.913], [8.028, 9.078, 11.62], [0.458, 9.828, 8.069], [9.933, 0.17, 5.778], [6.487, 0.614, 10.664], [9.016, 1.282, 6.494], [9.004, 7.769, 13.844], [6.062, 6.858, 6.271], [10.394, 0.558, 10.473], [9.345, 1.273, 8.114], [4.539, 5.926, 8.336], [3.519, 7.633, 10.178], [2.402, 7.455, 7.806], [10.392, 9.59, 12.59], [9.585, 5.311, 5.603], [0.414, 0.509, 12.018], [3.318, 5.403, 11.499], [4.741, 8.423, 7.857], [7.611, 0.784, 13.015], [9.294, 8.388, 12.402], [5.104, 2.772, 8.959], [6.941, 10.239, 11.972], [5.697, 9.625, 5.78], [1.774, 3.389, 8.313], [0.317, 3.536, 15.293], [5.662, 4.224, 6.845], [4.71, 2.366, 18.416], [3.788, 7.325, 8.613], [5.79, 9.518, 12.874], [4.345, 4.507, 24.061], [7.845, 9.759, 24.079], [6.094, 1.842, 22.964], [7.845, 0.727, 22.686], [9.582, 5.94, 17.228], [7.976, 10.092, 18.685], [6.096, 8.465, 24.448], [4.346, 3.254, 22.476], [7.848, 8.509, 22.493], [7.874, 2.081, 18.893], [9.628, 9.907, 20.639], [6.092, 5.654, 24.493], [6.091, 0.408, 24.5], [10.202, 1.368, 17.016], [9.572, 2.131, 20.824], [6.144, 6.186, 19.111], [0.868, 8.632, 20.337], [6.19, 0.891, 18.96], [5.683, 10.038, 17.481], [4.345, 0.726, 22.679], [7.527, 8.938, 17.054], [0.936, 3.357, 20.387], [4.344, 9.761, 24.076], [0.844, 0.728, 22.679], [0.844, 4.508, 24.066], [7.892, 8.764, 20.422], [4.347, 8.506, 22.492], [2.703, 6.14, 18.587], [7.843, 4.506, 24.064], [9.028, 4.491, 12.565], [2.595, 0.411, 24.497], [7.769, 4.972, 18.864], [0.935, 1.885, 19.015], [2.472, 4.391, 17.219], [2.596, 7.097, 22.973], [9.591, 3.215, 24.439], [8.008, 7.486, 18.839], [8.509, 5.075, 14.949], [4.412, 8.446, 16.899], [9.644, 0.864, 19.183], [9.598, 8.467, 24.449], [4.104, 8.824, 20.495], [9.535, 7.365, 20.792], [2.481, 4.646, 20.051], [7.845, 5.982, 22.681], [9.594, 1.845, 22.968], [0.835, 6.954, 19.004], [9.596, 7.098, 22.974], [2.596, 5.655, 24.494], [2.613, 7.335, 20.834], [6.004, 2.086, 20.739], [6.193, 7.353, 20.786], [2.693, 2.29, 20.909], [2.596, 3.215, 24.431], [0.84, 3.255, 22.482], [9.596, 0.41, 24.501], [2.595, 1.844, 22.962], [7.844, 3.255, 22.479], [4.265, 7.565, 18.879], [9.594, 5.655, 24.494], [0.846, 5.98, 22.68], [1.429, 9.552, 15.537], [0.845, 8.505, 22.492], [7.802, 3.534, 20.368], [0.845, 9.762, 24.075], [6.095, 7.097, 22.972], [6.094, 3.213, 24.433], [4.302, 3.487, 20.308], [6.027, 4.64, 20.597], [5.934, 9.888, 20.291], [4.346, 5.98, 22.675], [2.595, 8.467, 24.446], [2.48, 9.847, 20.422], [3.1, 9.815, 17.706], [6.526, 5.248, 14.719], [5.522, 4.484, 16.32], [2.362, 7.612, 12.722], [1.523, 10.485, 17.091], [8.304, 2.306, 14.853], [0.749, 6.48, 14.925], [9.522, 6.701, 15.394], [2.18, 7.84, 14.682], [9.229, 8.27, 16.394], [0.23, 4.171, 18.479], [7.6, 10.265, 15.547], [0.437, 9.734, 18.497], [9.53, 6.011, 19.068], [9.573, 3.264, 13.931], [2.289, 1.823, 16.807], [0.761, 2.953, 17.129], [2.888, 7.116, 16.719], [9.775, 7.075, 11.555], [9.608, 4.689, 20.549], [5.818, 1.55, 14.853], [4.105, 3.492, 16.878], [4.506, 4.984, 18.636], [6.147, 7.398, 17.147], [5.761, 3.882, 13.54]]}, "structure_after_r2SCAN": {"cell_angstrom": [10.5, 10.5, 30.0], "elements": "Si O O O O O Si Si Si O O Si O O O O Si O Si O O Si Si O O O Si O O Si O O Si Si O Si O Si O O Si Si Si O O O O O Si O O O O O O O O O Si O O O Si O Si O Si O O O Si O Hf Hf Hf O O O O O O O O O O O O Hf Hf Hf O O Hf Hf Hf O Hf Hf O Hf Hf O O O O O Hf O O O Hf Hf O Hf O O O Hf O Hf O O O O O O O O Hf O O O O O O Hf Hf Hf O Hf O O O O O O Sc O O Nb O O Nb Sc O O O O Nb Nb O Nb O O O O Nb O O O", "tags": "11100010111010010101100000010100011110001100100101010010101101101001010122221122211221111112112221212121112211112111221221111222221221212221112211111111111111111111111111", "positions_angstrom": [[9.863, 5.491, 11.404], [9.139, 5.086, 10.043], [4.069, 0.809, 10.178], [1.648, 9.165, 5.877], [3.771, 7.743, 5.499], [7.476, 1.032, 6.14], [5.109, 2.626, 13.791], [8.667, 5.42, 8.554], [7.54, 1.094, 14.413], [4.457, 1.701, 12.634], [4.987, 7.191, 12.336], [5.131, 8.196, 6.286], [0.81, 4.803, 11.749], [7.151, 5.95, 8.434], [3.136, 3.356, 7.443], [3.99, 3.083, 14.898], [9.757, 3.975, 6.531], [6.609, 7.251, 14.264], [4.71, 3.02, 7.415], [2.624, 2.89, 11.294], [1.903, 4.5, 9.455], [0.182, 9.459, 6.493], [2.316, 7.725, 6.196], [6.136, 0.165, 8.163], [9.752, 8.157, 6.156], [8.655, 4.036, 7.72], [6.038, 0.501, 6.603], [2.142, 0.491, 11.978], [9.465, 2.635, 5.726], [2.211, 4.407, 11.028], [4.958, 1.707, 6.477], [1.26, 6.576, 5.776], [10.224, 6.617, 6.341], [3.348, 1.461, 11.495], [4.449, 8.632, 14.648], [5.555, 8.172, 13.492], [10.512, 1.898, 12.809], [5.891, 5.716, 7.445], [1.317, 1.88, 8.744], [0.708, 3.971, 7.248], [5.511, 1.119, 9.434], [3.524, 7.027, 11.673], [0.189, 0.71, 8.903], [9.818, 6.382, 7.913], [8.225, 9.131, 11.428], [0.458, 9.828, 8.069], [9.933, 0.17, 5.778], [6.592, 0.694, 10.588], [9.016, 1.282, 6.494], [9.08, 7.748, 13.648], [6.062, 6.858, 6.271], [10.432, 0.565, 10.473], [9.345, 1.273, 8.114], [4.539, 5.926, 8.336], [3.537, 7.638, 10.165], [2.402, 7.455, 7.806], [10.529, 9.608, 12.57], [9.585, 5.311, 5.603], [0.52, 0.537, 11.989], [3.338, 5.417, 11.515], [4.741, 8.423, 7.857], [7.83, 0.831, 12.84], [9.451, 8.419, 12.252], [5.104, 2.772, 8.959], [7.133, 10.28, 11.822], [5.697, 9.625, 5.78], [1.774, 3.389, 8.313], [0.538, 3.709, 15.103], [5.662, 4.224, 6.845], [4.934, 2.585, 18.191], [3.788, 7.325, 8.613], [5.998, 9.529, 12.708], [4.531, 4.741, 23.839], [8.031, 9.994, 23.857], [6.281, 2.077, 22.742], [8.031, 0.962, 22.464], [9.755, 6.083, 17.065], [8.177, 10.31, 18.473], [6.282, 8.699, 24.226], [4.532, 3.488, 22.254], [8.035, 8.743, 22.272], [8.072, 2.301, 18.654], [9.81, 10.135, 20.43], [6.279, 5.888, 24.271], [6.278, 0.642, 24.278], [10.434, 1.583, 16.815], [9.754, 2.357, 20.601], [6.33, 6.404, 18.913], [1.049, 8.865, 20.125], [6.396, 1.111, 18.715], [5.9, 10.25, 17.235], [4.531, 0.961, 22.457], [7.751, 9.1, 16.877], [1.147, 3.576, 20.18], [4.53, 9.995, 23.854], [1.03, 0.962, 22.458], [1.031, 4.742, 23.844], [8.074, 8.997, 20.212], [4.533, 8.74, 22.27], [2.895, 6.369, 18.399], [8.029, 4.741, 23.842], [9.013, 4.611, 12.502], [2.781, 0.645, 24.275], [7.952, 5.191, 18.695], [1.139, 2.098, 18.823], [2.681, 4.623, 16.991], [2.782, 7.331, 22.751], [9.777, 3.449, 24.217], [8.216, 7.702, 18.65], [8.704, 5.131, 14.87], [4.62, 8.673, 16.731], [9.839, 1.087, 18.966], [9.784, 8.701, 24.227], [4.279, 9.067, 20.276], [9.728, 7.588, 20.592], [2.697, 4.867, 19.859], [8.031, 6.216, 22.459], [9.78, 2.08, 22.746], [1.014, 7.177, 18.802], [9.782, 7.332, 22.752], [2.783, 5.89, 24.272], [2.802, 7.562, 20.601], [6.218, 2.306, 20.512], [6.391, 7.582, 20.576], [2.897, 2.51, 20.685], [2.782, 3.449, 24.21], [1.026, 3.489, 22.26], [9.782, 0.644, 24.279], [2.781, 2.078, 22.74], [8.03, 3.489, 22.257], [4.465, 7.77, 18.687], [9.781, 5.889, 24.272], [1.032, 6.214, 22.458], [1.682, 9.815, 15.378], [1.031, 8.74, 22.27], [7.98, 3.739, 20.15], [1.031, 9.996, 23.853], [6.282, 7.332, 22.75], [6.28, 3.447, 24.211], [4.496, 3.708, 20.085], [6.199, 4.862, 20.396], [6.113, 10.112, 20.046], [4.532, 6.214, 22.453], [2.781, 8.702, 24.224], [2.652, 10.08, 20.267], [3.32, 10.031, 17.605], [6.758, 5.283, 14.407], [5.728, 4.682, 16.057], [2.485, 7.702, 12.676], [1.759, 10.722, 16.938], [8.494, 2.418, 14.697], [0.925, 6.634, 14.8], [9.691, 6.795, 15.231], [2.344, 8.024, 14.604], [9.426, 8.397, 16.18], [0.494, 4.41, 18.301], [7.873, 10.375, 15.351], [0.636, 9.954, 18.304], [9.73, 6.224, 18.896], [9.758, 3.386, 13.79], [2.514, 2.054, 16.661], [0.992, 3.18, 16.943], [3.052, 7.357, 16.559], [9.97, 7.111, 11.405], [9.799, 4.904, 20.352], [6.035, 1.606, 14.675], [4.316, 3.715, 16.668], [4.703, 5.196, 18.402], [6.336, 7.605, 16.982], [5.949, 3.884, 13.287]]}, "run_times": ["melt and quench of 2 cells with the learned potential PET-MAD, 64 runs (170 atoms): 2,147 to 6,907 s each on 4 vCPUs (AMD EPYC, Intel Xeon).", "r²SCAN relaxation, 126 runs (170 atoms): 148 to 974 s each on 16 vCPUs (AMD EPYC, Intel Xeon).", "HSE06 single point, 4 runs (170 atoms): 543 to 800 s each on 16 vCPUs (AMD EPYC, Intel Xeon)."]}